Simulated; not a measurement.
{"formula": "Ba2CeTa2N6", "space_group": "I4/mmm", "property": "effective masses", "method": {"name": "r²SCAN without spin–orbit coupling or phonons, as the bare bands' conductivity masses, averaged over each edge's carriers at 300 K", "program": "The DFT code and BoltzTraP2 26.3.1", "known_error": "We have no test on f bands, whose masses depend strongly on the functional."}, "notes": ["A carrier's mass is the harmonic mean over directions.", "The distance to the next band is the least at one k-point, among the states within 0.1 eV of the edge.", "Values are capped at 50 mₑ. A heavier mass is only rough, and the interpolation's noise can make it far too light.", "Coordinates of k are in the reciprocal axes of the conventional cell.", "The remaining notes are on the crystal's structure and ground state.", "The gap in r²SCAN is typically 20 to 30% too narrow, by our tests."], "caution": "Some of these results are doubtful; see the notes after them.", "structure": {"cell": {"a": 4.046, "c": 21.379}, "sites": [["Ba", "4e", 0, 0, 0.1837], ["Ce", "2a", 0, 0, 0], ["Ta", "4e", 0, 0, 0.407], ["N", "4e", 0, 0, 0.3195], ["N", "8g", 0, 0.5, 0.0693]], "relaxed_in": "r²SCAN", "starting_structure": "a calculated one, made by putting other elements into a structure from the Materials Project or the Crystallography Open Database and relaxing it with the learned potential PET-OMat"}, "values": {"electron_mass_mₑ": 2.6, "electron_masses_by_direction_mₑ": {"in the ab plane": 1.8, "along c": "over 50"}, "electron_density_of_states_mass_mₑ": 6.8, "effective_density_of_conduction_states_at_300_K_per_cm3": 4.4e+20, "conduction_bottom_at": "zone-boundary point k = (0, 0, 1)", "distance_to_the_next_conduction_band_eV": 0.19, "hole_mass_mₑ": 1.2, "hole_masses_by_direction_mₑ": {"in the ab plane": 0.82, "along c": "over 50"}, "hole_density_of_states_mass_mₑ": 5.3, "effective_density_of_valence_states_at_300_K_per_cm3": 3.1e+20, "valence_top_at": "near k = (0.33, 0.33, 0)", "distance_to_the_next_valence_band_eV": 0.21}, "ground_state": {"method": "r²SCAN", "program": "dft", "energy_above_hull_meV_per_atom": 0, "magnetic_order": "none"}, "notes_on_the_results": {"notes": ["Electrons, whose edge lies at the zone-boundary point k = (0, 0, 1): 1.77 mₑ in the ab plane and 130 along c, with a harmonic mean of 2.63. Their density-of-states mass, with all bands and valleys, is 6.77 mₑ. At the edge's own wavevector, the next band lies 0.31 eV higher. Among the states within 0.1 eV of the edge, that vertical distance falls to about 0.19 eV.", "Holes, whose edge lies at a point near k = (0.33, 0.33, 0): 0.82 mₑ in the ab plane and 87 along c, with a harmonic mean of 1.22. Their density-of-states mass, with all bands and valleys, is 5.33 mₑ. At the edge's own wavevector, the next band lies 0.44 eV lower. Among the states within 0.1 eV of the edge, that vertical distance falls to about 0.21 eV.", "HSE06 puts the conduction bottom at zone-boundary point k = (0.5, 0.5, 0.5), so the electrons' masses may differ from these.", "The conduction band may be cerium's 4f, which r²SCAN misplaces."]}, "run_times": {"this_property": ["r²SCAN single point with band energies, 3 runs (11 atoms, 64 k-points): from 5 s (bands at 1 k-point) to 11 s (bands at 40 k-points) on 4 vCPUs, summing to 25 s.", "r²SCAN single point with band energies, 4 runs (11 atoms, 64 k-points): from 7 s (bands at 217 k-points) to 16 s (bands at 320 k-points) on 16 vCPUs, summing to 40 s.", "BoltzTraP2, band interpolation and Boltzmann transport (11 atoms, 11 bands, 561 irreducible k-points): 19 s on 4 vCPUs (AMD EPYC).", "Together these used 14 vCPU-minutes."]}}